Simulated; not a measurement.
{"formula": "CsLaCuO3", "space_group": "C2/m", "property": "electric field gradients and quadrupole couplings", "method": {"name": "r²SCAN+U (U = 3 eV on Cu)", "program": "dft", "known_error": "In our tests on 74 crystals, none a known magnet or with a U, 83 quadrupole couplings lay typically 10% from the measured ones, but small ones can be far off, and in four salts with nearly degenerate d orbitals Fe's Mössbauer splittings were mostly 1.6 to 3 times too large."}, "notes": ["The gradients are for atoms at rest. Vzz is the tensor's principal value of largest size. A coupling is the size of eQVzz/h, for the isotope's tabulated quadrupole moment Q (Stone, IAEA, INDC(NDS)-0833, 2021). A site's number counts its element's sites in the structure's order.", "The gradients are those of the magnetic state, whose order, uneven filling of the orbitals or slight distortion can give a site a gradient or an asymmetry that the structure's symmetry forbids. Where it makes a site's atoms differ, the largest is given. An NQR line leaves out the hyperfine field of that order, which would split it.", "The remaining notes are on the crystal's structure and ground state.", "In our tests on ten oxides and oxychlorides of divalent Cu, the gap in r²SCAN with a U missed measured ones by 0.4 eV on average, and was from 1.0 too narrow to 0.4 too wide.", "r²SCAN+U can choose the wrong magnetic order, or give one to a crystal that really has none."], "caution": "The crystal's structure or ground state is in some doubt; see the notes after the results.", "values": {"sites": {"Cs": {"Vzz_1e21_V_per_m2": -16.3, "asymmetry": 0.29, "isotope": "133Cs", "quadrupole_coupling_size_MHz": 1.35, "highest_NQR_line_MHz": 0.287}, "La": {"Vzz_1e21_V_per_m2": 8.04, "asymmetry": 0.09, "isotope": "139La", "quadrupole_coupling_size_MHz": 40.1, "highest_NQR_line_MHz": 8.57}, "Cu": {"Vzz_1e21_V_per_m2": 2.39, "asymmetry": 0.05, "Vzz_axis": "along b (towards a neighbouring O)", "isotope": "63Cu", "quadrupole_coupling_size_MHz": 12.7, "highest_NQR_line_MHz": 6.36}, "O1": {"Vzz_1e21_V_per_m2": 11.5, "asymmetry": 0.37, "isotope": "17O", "quadrupole_coupling_size_MHz": 7.11, "highest_NQR_line_MHz": 2.08}, "O2": {"Vzz_1e21_V_per_m2": 5.78, "asymmetry": 0.29, "isotope": "17O", "quadrupole_coupling_size_MHz": 3.58, "highest_NQR_line_MHz": 1.06}, "O3": {"Vzz_1e21_V_per_m2": 7.32, "asymmetry": 0.43, "isotope": "17O", "quadrupole_coupling_size_MHz": 4.53, "highest_NQR_line_MHz": 1.32}}}, "structure": {"cell": {"a": 13.425, "b": 3.978, "c": 8.085, "beta": 104.41}, "sites": [["Cs", "4i", 0.1414, 0, 0.0635], ["La", "4i", 0.1493, 0, 0.576], ["Cu", "4i", 0.4891, 0, 0.6945], ["O", "4i", 0.0103, 0, 0.3172], ["O", "4i", 0.3376, 0, 0.6208], ["O", "4i", 0.3625, 0, 0.2481]], "relaxed_in": "r²SCAN+U (U = 3 eV on Cu)", "starting_structure": "a calculated one from the Alexandria database"}, "ground_state": {"method": "r²SCAN+U", "program": "dft", "energy_above_hull_meV_per_atom": 10, "magnetic_order": "antiferromagnetic"}, "notes_on_the_results": {"notes": ["By Löwdin's projections, Cu's d orbitals hold 9.37 electrons, and dxy + dx²−y² − (dxz + dyz)/2 − dz² is +0.21, with z along the axis of Vzz. These counts move charge from anions to cations, so they compare only between sites with like neighbours, and to about 0.03 electron. A positive imbalance makes Vzz more positive, but uneven p orbitals, which aren't counted, often outweigh it.", "The remaining notes are on the crystal's structure and ground state.", "The electrons with a U may settle in several states, and this is the lowest that a search found in this cell."]}, "run_times": {"this_property": ["r²SCAN+U single point with electric field gradients (24 atoms, 100 k-points, spin-polarised): 67 s on 16 vCPUs (Intel Xeon).", "r²SCAN+U single point (24 atoms, 100 k-points, spin-polarised): 72 s on 16 vCPUs (Intel Xeon).", "Together these used 37 vCPU-minutes."]}}